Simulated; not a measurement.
{"formula": "MgMo2O7", "space_group": "P2_1/c", "property": "vacancy", "of": {"defect": "O vacancy", "site": ["O", "4e", 0.1975, 0.6194, 0.909], "charge": 0}, "method": {"name": "r²SCAN supercell, relaxed in a fixed cell", "program": "dft", "known_error": "In 25 pure metals the vacancy's energy was 0.3 eV from the measured one on average and up to 1.1 eV off, and O's in twelve oxides 0.8 eV and up to 1.9; no alloy or metallic compound was checked, and of magnetic compounds only two oxides, whose O vacancies were 0.3 and 0.9 eV too high."}, "notes": ["It is in a supercell of 80 atoms that repeats every 9.9 Å.", "In the compound the chemical potential of O is at most its element's, and wherever it is lower, the vacancy costs less by as much.", "Only the neutral defect was calculated, though in a crystal with a gap a charged one may cost less.", "An element's sites are numbered in the order in which the structure lists them.", "The remaining notes are on the crystal's structure and ground state.", "In a wide-gap oxide of Ti, V, Nb, Ta, Mo or W, the gap in r²SCAN is typically 0 to 15% below the measured edge of absorption, by our tests."], "values": {"formation_energy_with_its_atom_put_in_its_element_eV": 4.09, "the_same_with_no_atom_moved_eV": 5.34, "element_as": "O₂ molecules", "change_of_net_moment_muB": 0.0}, "structure": {"cell": {"a": 8.139, "b": 5.708, "c": 15.038, "beta": 114.98}, "sites": [["Mg", "4e", 0.0145, 0.1271, 0.41], ["Mo", "4e", 0.2469, 0.626, 0.3633], ["Mo", "4e", 0.2914, 0.1341, 0.1276], ["O", "4e", 0.1102, 0.6133, 0.2388], ["O", "4e", 0.1392, 0.1341, 0.5651], ["O", "4e", 0.1767, 0.6301, 0.5966], ["O", "4e", 0.1945, 0.1088, 0.9216], ["O", "4e", 0.1975, 0.6194, 0.909], ["O", "4e", 0.3533, 0.1754, 0.2495], ["O", "4e", 0.4929, 0.6273, 0.3907]], "relaxed_in": "r²SCAN", "starting_structure": "a measured one from the Crystallography Open Database"}, "ground_state": {"method": "r²SCAN", "program": "dft", "energy_above_hull_meV_per_atom": 6, "magnetic_order": "none"}, "notes_on_the_results": {"notes": ["Of the sites that DFT relaxed, the cheapest is O5.", "Relaxing moves the nearest atoms: 1 Mo by 1.29 Å outwards; 1 Mg by 0.16 Å outwards. The distances that shorten by 0.4 Å or more, to under 3.6 Å, are 1 Mo–O from 3.40 to 1.86 Å, 1 Mo–O from 2.86 to 2.28 Å, 1 Mo–O from 3.95 to 3.23 Å, 1 Mo–O from 4.45 to 3.54 Å and 1 O–O from 3.57 to 3.05 Å.", "Some of its spins oppose each other, with up to 0.2 μB on one atom. The crystal's gap in r²SCAN is 4.05 eV, and the vacancy leaves 1.0 electrons in it, about 3.2 eV above the valence band, and 1.0 electrons in it, about 3.5 eV above the valence band. Further filled levels lie up to about 0.1 eV above the valence band.", "A learned potential (PET-OMat) gave DFT its first guesses, and found no other low minimum by pushing the atoms around this vacancy. Also relaxed: O6 from the undistorted crystal, 0.27 eV higher (its largest move is Mo's 0.67 Å, its shortest new contact is Mo–O at 2.11 Å and its highest filled level lies about 3.1 eV above the valence band); O6 from its first guess, 0.34 eV higher (its largest move is Mo's 0.78 Å, its shortest new contact is Mo–O at 1.90 Å and its highest filled level lies about 3.3 eV above the valence band); O1 from the undistorted crystal, 1.03 eV higher (its largest move is O's 0.41 Å and its highest filled level lies about 2.8 eV above the valence band); O5 from the undistorted crystal, 1.05 eV higher. O3 and O2 don't count, since on relaxing a neighbour moves into the vacancy. Further sites were relaxed only with that potential, which puts O4 and O7 higher, though it can misrank them."]}, "run_times": {"this_property": ["The learned potential PET-OMat, relaxations of a supercell with a vacancy (79 atoms, 7 defect positions): 3.1 min on 16 vCPUs (Intel Xeon).", "r²SCAN relaxation in a fixed cell, 21 runs (9 k-points): from 52 s (79 atoms, 7 steps) to 7.1 min (79 atoms, spin-polarised, 17 steps) on 16 vCPUs (AMD EPYC), summing to 49 min.", "r²SCAN single point, 32 runs: from 14 s (40 atoms, 32 k-points) to 2.0 min (79 atoms, 16 k-points, spin-polarised) on 16 vCPUs (AMD EPYC), summing to 40 min.", "r²SCAN single point (40 atoms, 18 k-points): 22 s on 4 vCPUs (AMD EPYC).", "Together these used 24 vCPU-hours.", "Its runs, timed or not, include those on the perfect crystal, but not any shared ones behind its element's energy."]}}